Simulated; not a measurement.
{"formula": "Ca2Mg2Zn", "space_group": "R-3m", "property": "plasma frequency and Fermi velocity", "method": {"name": "r²SCAN", "program": "The DFT code and BoltzTraP2 26.3.1", "known_error": "In our tests on 28 metals, its plasma frequencies missed the measured ones by 13% in the median and were mostly too high, most of all in the magnets Fe and FeSn, at 1.7 and 2.6 times the measured."}, "notes": ["BoltzTraP2 interpolated the bands from 1169 irreducible k-points. The sums over the Fermi surface are at 300 K, without spin–orbit coupling. The plasma frequency is Drude's, unscreened. All electrons are taken to have one mean free path λ, which isn't calculated. Correlations that make electrons heavier are left out."], "structure": {"cell": {"a": 5.322, "c": 16.459}, "sites": [["Ca", "6c", 0, 0, 0.3895], ["Mg", "6c", 0, 0, 0.1684], ["Zn", "3a", 0, 0, 0]], "relaxed_in": "r²SCAN", "starting_structure": "a calculated one from the Alexandria database"}, "values": {"plasma_frequency_eV": 4.93, "rms_fermi_velocity_1e5_m_per_s": 6.31, "resistivity_times_mean_free_path_1e-16_ohm_m2": 14.0, "lowest_plasma_frequency_eV": 4.13, "highest_plasma_frequency_eV": 6.24, "resistivity_times_mean_free_path_along_best_axis_1e-16_ohm_m2": 8.72, "resistivity_times_mean_free_path_along_worst_axis_1e-16_ohm_m2": 20.2}, "ground_state": {"method": "r²SCAN", "program": "dft", "energy_above_hull_meV_per_atom": 67, "magnetic_order": "none"}, "notes_on_the_results": {"notes": ["The plasma frequency is 4.13 eV in the ab plane and 6.24 along c, with a root mean square of 4.93. On their own k-mesh, these sums have 0.63 states per eV and atom at the Fermi level.", "The resistivity times λ is 20.2 × 10⁻¹⁶ Ω m² in the ab plane and 8.72 along c, with a harmonic mean of 14.0."]}, "run_times": {"this_property": ["r²SCAN single point with band energies, 2 runs (5 atoms, 432 k-points): 8 s (bands at 72 k-points) and 16 s (bands at 165 k-points) on 4 vCPUs (Intel Xeon).", "r²SCAN single point with band energies, 5 runs (5 atoms, 432 k-points): from 4 s (bands at 320 k-points) to 8 s (bands at 489 k-points) on 16 vCPUs (AMD EPYC), summing to 31 s.", "BoltzTraP2, band interpolation and Boltzmann transport, 4 runs (5 atoms): from 6 s (4 bands, 72 irreducible k-points) to 14 s (5 bands, 1,169 irreducible k-points) on 4 vCPUs (AMD EPYC), summing to 39 s.", "Together these used 12 vCPU-minutes."]}}